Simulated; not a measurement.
{"formula": "GdCrO3", "space_group": "Pnma", "property": "band gap", "method": {"name": "HSE06, without phonons or spin–orbit coupling", "program": "dft", "known_error": "In our tests on 44 magnetic insulators of 3d metals, HSE06 missed the measured gap, mostly an edge of absorption, by 0.7 eV on average, and was usually too wide."}, "notes": ["Excitations within a partly filled d shell can absorb light far below this gap.", "HSE06 with spin–orbit coupling isn't set up here for magnets.", "Coordinates of k are in the reciprocal axes of the conventional cell.", "The remaining notes are on the crystal's structure and ground state.", "r²SCAN+U can choose the wrong magnetic order, or give one to a crystal that really has none."], "caution": "The crystal's structure or ground state is in some doubt; see the notes after the results.", "values": {"band_gap_eV": 4.4, "gap_type": "indirect", "valence_top_at": "zone-boundary point k = (0.5, 0, 0.5)", "conduction_bottom_at": "Γ", "least_direct_gap_eV": 4.47, "least_direct_gap_at": "zone-boundary point k = (0.5, 0, 0.5)", "band_gap_with_spin_orbit_eV": null, "sizes_of_the_largest_moments_within_atomic_spheres_μB": {"Gd": 6.87, "Cr": 2.41}}, "measured": ["The measured optical gap is 3.21 eV, from a Tauc plot for a direct gap, at an unstated temperature, by diffuse reflectance, on a powder, taken here to be of the form with space group Pnma (Shi et al., Physical Review B, 2022).", "A measured optical gap includes the effect of vibrations, which usually narrow it, by as much as 1 eV in the widest gaps. The exciton's binding lowers it too, and only some calculations include that. It can lie above a calculated one where the gap is indirect or forbidden, or where it is read from a Tauc plot, which depends on the kind of transition that is assumed.", "Measured: band gap 3.21 eV (powder, UV-Vis diffuse reflectance).", "Measured: ordered moment 2.36 μB (for Cr, 20 K, neutron powder diffraction)."], "structure": {"cell": {"a": 5.536, "b": 7.611, "c": 5.311}, "sites": [["Gd", "4c", 0.0607, 0.25, 0.4848], ["Cr", "4a", 0, 0, 0], ["O", "4c", 0.4705, 0.25, 0.597], ["O", "8d", 0.2019, 0.5503, 0.6986]], "relaxed_in": "r²SCAN+U (U = 1 eV on Cr)", "starting_structure": "a measured one from the Crystallography Open Database"}, "ground_state": {"method": "r²SCAN+U", "program": "dft", "energy_above_hull_meV_per_atom": 0, "band_gap_eV": 2.95, "magnetic_order": "antiferromagnetic", "kind_of_order_is_decided_in_this_method": false}, "notes_on_the_results": {"notes": ["The remaining notes are on the crystal's structure and ground state.", "The magnetic order is undecided, since the lowest states are too close to rank with confidence."]}, "run_times": {"this_property": ["HSE06 single point with band energies (20 atoms, 32 k-points, bands at 2 k-points, spin-polarised): 70 s on 16 vCPUs (AMD EPYC)."]}}